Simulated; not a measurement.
{"formula": "HgI3", "space_group": "C2", "property": "spin–orbit splittings at the band edges", "method": {"name": "r²SCAN with spin–orbit coupling", "program": "dft", "known_error": "In our tests on 11 semiconductors with no atom heavier than tellurium, r²SCAN's split-off energies were typically 5% under the measured ones (in Carrier and Wei, arXiv:cond-mat/0403409), while its gaps are usually too narrow, and its spin splittings have had only one test against measurement (Sakano et al., arXiv:1205.3005)."}, "notes": ["The bands, and so the gap, were made self-consistent with spin–orbit coupling, with no atom moved.", "Coordinates of k are in the reciprocal axes of the conventional cell.", "The remaining notes are on the crystal's structure and ground state.", "The gap of a halide in r²SCAN+rVV10 is typically 25 to 35% too narrow, by our tests.", "With spin–orbit coupling a gap in r²SCAN+rVV10 is usually too narrow, so it needn't be nearer the real one than the gap without."], "caution": "The crystal's structure or ground state is in some doubt; see the notes after the results.", "structure": {"cell": {"a": 12.487, "b": 6.898, "c": 8.508, "beta": 118.06}, "sites": [["Hg", "4c", 0.1863, 0, 0.0804], ["I", "2a", 0, 0.7259, 0], ["I", "2b", 0, 0.7549, 0.5], ["I", "4c", 0.1089, 0.2548, 0.788], ["I", "4c", 0.2364, 0.2625, 0.3658]], "relaxed_in": "r²SCAN+rVV10", "starting_structure": "a calculated one from the Open Quantum Materials Database"}, "values": {"r²SCAN_gap_without_the_coupling_eV": 1.8, "r²SCAN_gap_with_the_coupling_eV": 1.58, "valence_top_at": "near k = (0.96, 0.04, 0)", "conduction_bottom_at": "near k = (0.31, 0, −0.02)", "valence_spin_splitting_meV": 7, "valence_spin_splitting_coefficient_α_eV_Å": 0.14, "conduction_spin_splitting_meV": 140}, "ground_state": {"method": "r²SCAN+rVV10", "program": "dft", "energy_above_hull_meV_per_atom": 8, "magnetic_order": "none"}, "notes_on_the_results": {"notes": ["Without the coupling, neither edge is a threefold level that lies clear of the other bands, so no split-off energy is given.", "Spins at the valence edge: the band's two branches lie 6.6 meV apart. The edge lies 0.045 Å⁻¹ from the zone-boundary point k = (1, 0, 0), where time reversal makes them meet, and 2.0 meV higher than the band there. Near that point they part by 2αk, with a linear coefficient α of 0.14 eV Å roughly along [2 0 1], 0.08 roughly along [0 0 1], and next to nothing at right angles to both. The edge's offset is partly in a direction with less splitting, and parts the levels only as 0.024 Å⁻¹ would at the largest α. The spins mix Rashba's pattern with a radial one. Their component along any one axis makes up at most 81% of their squared length, with each direction of k weighted by its splitting squared. But the spin–orbit field that splits the branches keeps less to one axis than the spins do, since they follow it more fully along some axes than along others. The field's share, which is the largest α² over the sum of α² along α's three principal axes, is 76%, and counts as the overall share. Rashba's pattern makes up 44% of the spins' squared length, with the same weights.", "Spins at the conduction edge: the band's two branches lie 141 meV apart. The edge lies 0.170 Å⁻¹ from Γ, where time reversal makes them meet, and 385 meV lower than the band there. That is more than the splitting, so the edge has been moved by something else, and no linear coefficient describes it. Close to Γ the band's branches part by 2αk, with α of 2.01 eV Å along [3 0 2], 0.56 along [0 0 1], and 0.33 at right angles to both, which doesn't count as the edge's.", "The remaining notes are on the crystal's structure and ground state.", "Learned potentials relaxed some other structures of this formula and put them higher, and DFT didn't calculate them, so one may still be lower."]}, "run_times": {"this_property": ["r²SCAN single point, 2 runs (8 atoms): 13 s (30 k-points) and 36 s (120 k-points) on 4 vCPUs (Intel Xeon).", "r²SCAN single point with band energies, 2 runs (8 atoms, 30 k-points): 29 s (bands at 40 k-points) and 45 s (bands at 76 k-points) on 4 vCPUs (Intel Xeon).", "r²SCAN+SOC single point with band energies (8 atoms, 30 k-points, with a search for the band edges over many further k-points): 2.7 min on 16 vCPUs (Intel Xeon).", "Together these used 51 vCPU-minutes."]}}